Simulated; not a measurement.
{"formula": "Ti3ZnN", "space_group": "Pm-3m", "property": "dilute substitutional solute", "of": {"solute": "Ga"}, "method": {"name": "r²SCAN supercell, relaxed in a fixed cell and corrected for its strain", "program": "dft", "known_error": "In pure non-magnetic metals, plain r²SCAN missed 22 measured heats of solution by 0.13 eV on average and up to 0.5, 32 changes of volume by 0.6 Å³ and up to 3.8, with transition metals' the worst, and 18 bindings with a vacancy by 0.07 eV and up to 0.2, and all three heats at saturation were 0.3 to 0.7 eV too high; no compound was checked."}, "notes": ["One atom of Ga took the place of one of Zn or Ti or N in a supercell of 60 atoms that repeats every 10.0 Å, and the atoms were relaxed in the fixed cell. Each of three unlike sites was calculated.", "Only the kinds of vacancy beside the solute were calculated, and the host's commonest may be another."], "structure": {"cell": {"a": 4.086}, "sites": [["Ti", "3c", 0, 0.5, 0.5], ["Zn", "1a", 0, 0, 0], ["N", "1b", 0.5, 0.5, 0.5]], "relaxed_in": "r²SCAN", "starting_structure": "a calculated one from the Alexandria database"}, "values": {"replaces": "Zn", "heat_of_solution_from_its_element_eV": -1.1, "chemical_potential_of_the_replaced_atom_for_that_heat_from_its_element_eV": -0.54, "heat_of_solution_at_saturation_eV": 0.4, "change_of_volume_Å3_per_solute_atom": 0.1, "strongest_binding_with_a_neighbouring_vacancy_that_is_not_rare_at_that_chemical_potential_eV": 0.19, "that_vacancy_is_of": "Ti"}, "ground_state": {"method": "r²SCAN", "program": "dft", "energy_above_hull_meV_per_atom": 23, "magnetic_order": "none"}, "notes_on_the_results": {"notes": ["Its heat of solution on Zn is −1.10 eV, counted from α-Ga (space group Cmce), so dissolving it gives off heat. That is for the growth of the host that favours the solute most, with a chemical potential, counted from the element at 0 K, of −0.54 eV for Zn, in equilibrium with elemental Ti and solid Ti₂N from the Materials Project. The heat would be 2.16 eV on Ti and 4.21 eV on N, in the growth that favours each. So those differences needn't be site preferences. The Ga prefers the site of Zn to that of Ti by 3.43 eV where the host is grown poorest in Zn, the site of Zn to that of Ti by 3.10 eV where it is poorest in Ti, and the site of Zn to that of Ti by 3.42 eV where it is poorest in N. At saturation the heat on Zn is 0.40 eV, with chemical potentials, counted from the elements at 0 K, of −1.34 eV for Ga and −0.37 eV for Zn, in equilibrium with solid Ti₃GaN from OQMD. That heat depends on how stable solid Ti₃GaN really is, for which only a predicted structure was used. The higher the heat at saturation, the less dissolves.", "With the Ga on Zn, relaxing moves the nearest atoms: 12 Ti by 0.01 Å inwards. The Ga stays on the site, and as nearest neighbours has 12 Ti at 2.88 Å. By the cell's stress and the host's bulk modulus, each atom of Ga would hardly change the crystal's volume, by 0.1 Å³. This state has no moments, and no run started with one on the solute.", "On Ti the Ga would change the volume by −0.6 Å³, and has 2 N at 2.05 Å. On N it would change the volume by +27.2 Å³, and has 6 Ti at 2.27 Å.", "Its binding energy with a vacancy of Ti at 2.89 Å is 0.19 eV, so they attract. There the Ga, which is on Zn, moves 0.08 Å away from the empty site. With other neighbours it is 0.09 eV for Zn at 4.09 Å. Each is counted from the solute and the vacancy in cells of their own, with every cell corrected for its strain. A lone vacancy takes 1.97 eV on Ti and 2.82 eV on Zn, in the growth for which the heat of solution is given. A kind that takes over 0.3 eV more than the cheapest is rare, and its binding doesn't count.", "No site between the atoms was calculated. Each cell was relaxed again after the Ga, or a lone vacancy's neighbour, had been pushed 0.3 Å off its place, so that no symmetry could hold it. That gained no more than 0.02 eV. A lower form may still have been missed. Zero-point motion and the entropy of vibrations are left out.", "The remaining notes are on the crystal's structure and ground state.", "The crystal lies 23 meV per atom above another structure of this formula, one from the Materials Project in space group Cmcm."]}, "run_times": {"this_property": ["Choice of a supercell: 3 s on 16 vCPUs (AMD EPYC).", "r²SCAN single point, 3 runs (5 atoms, 2,304 k-points): 27 to 29 s each on 4 vCPUs (Intel Xeon), summing to 83 s.", "r²SCAN single point, 14 runs: from 51 s (60 atoms, 3×3×3 k-mesh, spin-polarised) to 11 min (59 atoms, 3×3×3 k-mesh, spin-polarised) on 16 vCPUs, summing to 62 min.", "r²SCAN relaxation in a fixed cell, 21 runs (3×3×3 k-mesh): from 42 s (60 atoms, 4 steps) to 2.8 min (59 atoms, 6 steps) on 16 vCPUs (Intel Xeon), summing to 34 min.", "Together these used 26 vCPU-hours.", "Its runs, timed or not, include those on the perfect crystal, but not any shared ones behind its elements' energies and its competing phases."]}}